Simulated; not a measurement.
{"formula": "La3AsTe2", "space_group": "Immm", "property": "optical response and colour of a metal", "method": {"name": "r²SCAN+rVV10", "program": "dft", "known_error": "In our tests on 21 metals, its reflectance near 633 nm missed the measured one by 4 percentage points in the median, but by 19 to 28 in copper, TiN and AuAl₂, and in an earlier test by 38 in VN."}, "notes": ["The spectrum is that of independent particles, without local fields or spin–orbit coupling. The free electrons' damping isn't calculated, but taken as 0.1 eV. The transitions between bands are smeared by 0.1 eV, and their lifetimes, which would smooth peaks and dips, are left out.", "A reflectance is a flat surface's at normal incidence, and the colour is that of its mirror reflection in daylight. They and ε are means over polarisations. The film is free-standing and has that mean ε, and the sunlight is AM1.5G. The sphere is far smaller than the wavelength, and a value for a range is a mean over photon energy. The dip is the lowest clear local minimum from 390 to 750 nm, and its place is only rough.", "r²SCAN+rVV10 misplaces the f levels of La, so the transitions from or to them are unreliable.", "The lowest plasmon is taken as the first energy at which ε₁ rises through zero with an ε₂ under 2, or under 5 if that zero is sharp. The strongest peak of energy loss can lie far higher."], "caution": "The crystal's structure or ground state is in some doubt; see the notes after the results.", "structure": {"cell": {"a": 4.447, "b": 6.362, "c": 13.688}, "sites": [["La", "2a", 0, 0, 0], ["La", "4i", 0, 0, 0.3503], ["As", "2d", 0.5, 0, 0.5], ["Te", "4j", 0.5, 0, 0.1721]], "relaxed_in": "r²SCAN+rVV10", "starting_structure": "a calculated one from the Alexandria database"}, "values": {"unscreened_plasma_energy_of_free_electrons_eV": 4.06, "least_unscreened_plasma_energy_over_polarisations_eV": 3.42, "polarisation_of_plasmon_and_onset": "along b", "lowest_plasmon_eV": 1.5, "interband_onset_eV": null, "width_of_clear_window_above_plasmon_eV": 0.0, "reflectance_percent": {"450 nm": 25, "550 nm": 22, "633 nm": 16, "650 nm": 15}, "permittivity_at_633_nm": {"ε1": 4.6, "ε2": 2.3}, "dip_in_reflectance": {"wavelength_nm": 750, "reflectance_percent": 10}, "interband_ε2": {"0.5 eV": 13, "0.75 eV": 6.3, "1 eV": 2.2, "1.25 eV": 1.3, "1.5 eV": 1.5, "2 eV": 2.1, "3 eV": 4.6, "5 eV": 9.1}, "colour_CIELAB": {"L*": 54, "a*": -6, "b*": -7, "C*": 9}, "sunlight_absorbed_by_an_opaque_piece_percent": 60, "daylight_through_a_10_nm_film_percent": 68, "width_of_hyperbolic_range_eV": 0.0, "absorption_of_a_small_sphere_in_water_um2_per_um3": {"400 to 700 nm": 9.0, "700 to 1350 nm": 22}, "mean_interband_ε2_from_800_to_2500_nm": 4.5}, "ground_state": {"method": "r²SCAN+rVV10", "program": "dft", "energy_above_hull_meV_per_atom": 14, "magnetic_order": "none"}, "notes_on_the_results": {"notes": ["The free electrons' plasma energy is 4.06 eV (4.2 along a, 4.5 along b and 3.4 along c). The plasmon is given for light polarised along b, where the crystal conducts best. With the transitions between bands, the lowest plasmon lies at 1.50 eV, where that polarisation's ε₁ rises through zero and ε₂, with the free electrons' part, is 1.8. By axis, the lowest plasmons are: 1.48 eV along a, 1.50 eV along b and none under 8 eV (a zero at 1.48 eV is too damped) along c.", "Up to 8 eV, the mean ε₂ of the transitions between bands has a local peak of 9.5 at 4.6 eV. For light polarised along b, the ε₂ of the transitions between bands is already over 1 at 0.3 eV, the lowest energy that is looked at, so no onset is given. But it falls under 1 higher up. Counting only energies below 5 eV, it stays there longest from 0.54 eV, and that stretch ends at 1.41 eV. It is over 1 at the plasmon, so no clear window, in which it would stay under 1, opens there.", "Between 0.5 and 5 eV, a small sphere of it in water absorbs with its most prominent peak at 1.29 eV, where its cross-section for each volume is 70 μm² per μm³ and ε is −3.6 + 1.7i for the polarisation that absorbs most. The sphere's plasmon needs ε₁ near −3.5 and a small ε₂.", "From 5.96 eV to 6.18 eV, ε₁ is negative for one polarisation and positive for another. But to count as hyperbolic it has to be larger in size than ε₂ in both, and no such range is 0.05 eV wide. Within that stretch it comes nearest at 6.13 eV, where ε is 0.52 + 9.1i along a, −0.05 + 8.8i along b and −0.44 + 8.4i along c.", "The remaining notes are on the crystal's structure and ground state.", "The crystal lies 14 meV per atom above another structure of this formula, one from Alexandria in space group C2/m."]}, "run_times": {"this_property": ["r²SCAN+rVV10 single point with independent-particle optics (6 atoms, 320 k-points, 160-point k-mesh for the optics, 131 bands, k·p interpolation between the k-points): 96 s on 4 vCPUs (AMD EPYC)."]}}